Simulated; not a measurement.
{"series": "Responses to fields and strains: ZrO2 with n Si on cation sites and n Ti on cation sites, in a cell of 32 formula units, stress-free", "what_changes": "the number n", "about": "These values are gathered from the members' own records, and the series may have further members that aren't given here. A pair of members is compared in the methods that have both. The methods disagree on it if two put it in opposite orders, each by more than any stated margin, and it's otherwise too close to tell if one is within that margin. Signs are counted likewise. A percentage is null where the mean size is within the margin. Agreement between methods doesn't show that they're right.", "quantities": [{"quantity": "the polar phase's mean static permittivity", "methods_and_checks": ["DFT, for one domain at 0 K, from structures that the learned potential PET-MAD proposed. Each functional has its own relaxations. Against measurements, the static permittivity of stress-free cells in r²SCAN+rVV10 had errors of −31 to +145% (8 values) in HfO2 and its alloys and −11 to +27% (6 values) in ZrO2 and its alloys."], "members": [{"member": "n = 0 (Zr32O64)", "r²SCAN+rVV10": 25.0, "r²SCAN": 25.8, "PBEsol": 26.4, "LDA": 24.5, "HSE06": 24.8}, {"member": "n = 1 (Zr30SiTiO64)", "note": "In every method the polar cell lies 32 to 40% of the way from the pure phase to the tetragonal phase, so its piezoelectric constants can be far from an undistorted one's. The polar phase's ions don't respond linearly to fields of ±1 MV/cm in r²SCAN+rVV10, so its linear values may hold only for much smaller ones.", "r²SCAN+rVV10": 43.2, "r²SCAN": 39.9, "PBEsol": 36.8, "LDA": 42.7, "HSE06": 35.0}, {"member": "n = 2 (Zr28Si2Ti2O64)", "note": "No value in r²SCAN+rVV10. It relaxed to a structure nearer to the tetragonal phase."}], "agreement": {"margin": 0.4, "all methods": {"on_each_member's_sign": {"agree": 2, "disagree": 0}, "on_each_pair's_order": {"agree": 1, "disagree": 0}}, "r²SCAN against r²SCAN+rVV10": {"on_each_member's_sign": {"agree": 2, "disagree": 0}, "on_each_pair's_order": {"agree": 1, "disagree": 0}, "mean_difference": -1.25, "mean_absolute_difference_as_percent_of_the_mean_size": 6.0, "mean_absolute_difference_in_changes_between_members_as_percent_of_their_mean_size": 22.5}, "PBEsol against r²SCAN+rVV10": {"on_each_member's_sign": {"agree": 2, "disagree": 0}, "on_each_pair's_order": {"agree": 1, "disagree": 0}, "mean_difference": -2.5, "mean_absolute_difference_as_percent_of_the_mean_size": 11.4, "mean_absolute_difference_in_changes_between_members_as_percent_of_their_mean_size": 42.9}, "LDA against r²SCAN+rVV10": {"on_each_member's_sign": {"agree": 2, "disagree": 0}, "on_each_pair's_order": {"agree": 1, "disagree": 0}, "mean_difference": -0.5, "mean_absolute_difference_as_percent_of_the_mean_size": 1.5, "mean_absolute_difference_in_changes_between_members_as_percent_of_their_mean_size": 0.0}, "HSE06 against r²SCAN+rVV10": {"on_each_member's_sign": {"agree": 2, "disagree": 0}, "on_each_pair's_order": {"agree": 1, "disagree": 0}, "mean_difference": -4.2, "mean_absolute_difference_as_percent_of_the_mean_size": 12.3, "mean_absolute_difference_in_changes_between_members_as_percent_of_their_mean_size": 44.0}}}, {"quantity": "the polar phase's e33, in C/m²", "methods_and_checks": ["DFT, for one domain at 0 K, from structures that the learned potential PET-MAD proposed. Each functional has its own relaxations. Signs are for an axis along the polarisation, as counted from the fluorite structure. This quantity wasn't checked against measurements in HfO2 or ZrO2."], "members": [{"member": "n = 0 (Zr32O64)", "r²SCAN+rVV10": -1.66, "r²SCAN": -1.48, "PBEsol": -1.56, "LDA": -1.78, "HSE06": -1.41}, {"member": "n = 1 (Zr30SiTiO64)", "note": "In every method the polar cell lies 32 to 40% of the way from the pure phase to the tetragonal phase, so its piezoelectric constants can be far from an undistorted one's. The polar phase's ions don't respond linearly to fields of ±1 MV/cm in r²SCAN+rVV10, so its linear values may hold only for much smaller ones.", "r²SCAN+rVV10": -2.39, "r²SCAN": -1.82, "PBEsol": -2.16, "LDA": -3.49, "HSE06": -1.67}, {"member": "n = 2 (Zr28Si2Ti2O64)", "note": "No value in r²SCAN+rVV10. It relaxed to a structure nearer to the tetragonal phase."}], "agreement": {"margin": 0.015, "all methods": {"on_each_member's_sign": {"agree": 2, "disagree": 0}, "on_each_pair's_order": {"agree": 1, "disagree": 0}}, "r²SCAN against r²SCAN+rVV10": {"on_each_member's_sign": {"agree": 2, "disagree": 0}, "on_each_pair's_order": {"agree": 1, "disagree": 0}, "mean_difference": 0.375, "mean_absolute_difference_as_percent_of_the_mean_size": 18.5, "mean_absolute_difference_in_changes_between_members_as_percent_of_their_mean_size": 53.4}, "PBEsol against r²SCAN+rVV10": {"on_each_member's_sign": {"agree": 2, "disagree": 0}, "on_each_pair's_order": {"agree": 1, "disagree": 0}, "mean_difference": 0.165, "mean_absolute_difference_as_percent_of_the_mean_size": 8.1, "mean_absolute_difference_in_changes_between_members_as_percent_of_their_mean_size": 17.8}, "LDA against r²SCAN+rVV10": {"on_each_member's_sign": {"agree": 2, "disagree": 0}, "on_each_pair's_order": {"agree": 1, "disagree": 0}, "mean_difference": -0.61, "mean_absolute_difference_as_percent_of_the_mean_size": 30.1, "mean_absolute_difference_in_changes_between_members_as_percent_of_their_mean_size": 134.2}, "HSE06 against r²SCAN+rVV10": {"on_each_member's_sign": {"agree": 2, "disagree": 0}, "on_each_pair's_order": {"agree": 1, "disagree": 0}, "mean_difference": 0.485, "mean_absolute_difference_as_percent_of_the_mean_size": 24.0, "mean_absolute_difference_in_changes_between_members_as_percent_of_their_mean_size": 64.4}}}, {"quantity": "the polar phase's d33 with its plane clamped, in pm/V", "methods_and_checks": ["DFT, for one domain at 0 K, from structures that the learned potential PET-MAD proposed. Each functional has its own relaxations. Signs are for an axis along the polarisation, as counted from the fluorite structure. This quantity wasn't checked against measurements in HfO2 or ZrO2."], "members": [{"member": "n = 0 (Zr32O64)", "r²SCAN+rVV10": -4.43, "r²SCAN": -3.9, "PBEsol": -4.29, "LDA": -4.76, "HSE06": -3.56}, {"member": "n = 1 (Zr30SiTiO64)", "note": "In every method the polar cell lies 32 to 40% of the way from the pure phase to the tetragonal phase, so its piezoelectric constants can be far from an undistorted one's. The polar phase's ions don't respond linearly to fields of ±1 MV/cm in r²SCAN+rVV10, so its linear values may hold only for much smaller ones.", "r²SCAN+rVV10": -5.95, "r²SCAN": -4.59, "PBEsol": -5.62, "LDA": -8.86, "HSE06": -4.17}, {"member": "n = 2 (Zr28Si2Ti2O64)", "note": "No value in r²SCAN+rVV10. It relaxed to a structure nearer to the tetragonal phase."}], "agreement": {"margin": 0.05, "all methods": {"on_each_member's_sign": {"agree": 2, "disagree": 0}, "on_each_pair's_order": {"agree": 1, "disagree": 0}}, "r²SCAN against r²SCAN+rVV10": {"on_each_member's_sign": {"agree": 2, "disagree": 0}, "on_each_pair's_order": {"agree": 1, "disagree": 0}, "mean_difference": 0.945, "mean_absolute_difference_as_percent_of_the_mean_size": 18.2, "mean_absolute_difference_in_changes_between_members_as_percent_of_their_mean_size": 54.6}, "PBEsol against r²SCAN+rVV10": {"on_each_member's_sign": {"agree": 2, "disagree": 0}, "on_each_pair's_order": {"agree": 1, "disagree": 0}, "mean_difference": 0.235, "mean_absolute_difference_as_percent_of_the_mean_size": 4.5, "mean_absolute_difference_in_changes_between_members_as_percent_of_their_mean_size": 12.5}, "LDA against r²SCAN+rVV10": {"on_each_member's_sign": {"agree": 2, "disagree": 0}, "on_each_pair's_order": {"agree": 1, "disagree": 0}, "mean_difference": -1.62, "mean_absolute_difference_as_percent_of_the_mean_size": 31.2, "mean_absolute_difference_in_changes_between_members_as_percent_of_their_mean_size": 169.7}, "HSE06 against r²SCAN+rVV10": {"on_each_member's_sign": {"agree": 2, "disagree": 0}, "on_each_pair's_order": {"agree": 1, "disagree": 0}, "mean_difference": 1.32, "mean_absolute_difference_as_percent_of_the_mean_size": 25.5, "mean_absolute_difference_in_changes_between_members_as_percent_of_their_mean_size": 59.9}}}, {"quantity": "the tetragonal phase's mean static permittivity", "methods_and_checks": ["DFT, for one domain at 0 K, from structures that the learned potential PET-MAD proposed. Each functional has its own relaxations. Against measurements, the static permittivity of stress-free cells in r²SCAN+rVV10 had errors of −31 to +145% (8 values) in HfO2 and its alloys and −11 to +27% (6 values) in ZrO2 and its alloys."], "members": [{"member": "n = 0 (Zr32O64)", "r²SCAN+rVV10": 48.7, "r²SCAN": 56.8, "PBEsol": 51.5, "LDA": 40.2, "HSE06": 52.3}, {"member": "n = 1 (Zr30SiTiO64)", "r²SCAN+rVV10": 44.4, "r²SCAN": 49.4, "PBEsol": 48.0, "LDA": 38.0, "HSE06": 47.9}, {"member": "n = 2 (Zr28Si2Ti2O64)", "note": "In r²SCAN+rVV10, r²SCAN, PBEsol and HSE06 the tetragonal cell has distorted with the cell's own period, and only 46 to 75% of the Hf and Zr that could have eight bonds keep them. That can halve its permittivity. In r²SCAN+rVV10 the tetragonal cell would deform if it were wholly free, so its permittivity is only that of a held cell. The other methods weren't tested for that.", "PBEsol": 50.5, "LDA": 37.6, "HSE06": 33.4}]}, {"quantity": "the monoclinic phase's mean static permittivity", "methods_and_checks": ["DFT, for one domain at 0 K, from structures that the learned potential PET-MAD proposed. Each functional has its own relaxations. Against measurements, the static permittivity of stress-free cells in r²SCAN+rVV10 had errors of −31 to +145% (8 values) in HfO2 and its alloys and −11 to +27% (6 values) in ZrO2 and its alloys."], "members": [{"member": "n = 0 (Zr32O64)", "r²SCAN+rVV10": 19.8, "r²SCAN": 20.1, "PBEsol": 20.6, "LDA": 19.5, "HSE06": 19.2}, {"member": "n = 1 (Zr30SiTiO64)", "r²SCAN+rVV10": 20.1, "r²SCAN": 20.5, "PBEsol": 20.9, "LDA": 19.7, "HSE06": 19.7}, {"member": "n = 2 (Zr28Si2Ti2O64)", "note": "In every method the monoclinic cell lies 32 to 38% of the way from the pure phase to the tetragonal phase, so its permittivity can be far from an undistorted one's.", "r²SCAN+rVV10": 20.7, "r²SCAN": 21.1, "PBEsol": 21.4, "LDA": 20.3, "HSE06": 20.3}], "agreement": {"margin": 0.2, "all methods": {"on_each_member's_sign": {"agree": 3, "disagree": 0}, "on_each_pair's_order": {"agree": 2, "disagree": 0, "too_close_to_tell": 1}}, "r²SCAN against r²SCAN+rVV10": {"on_each_member's_sign": {"agree": 3, "disagree": 0}, "on_each_pair's_order": {"agree": 3, "disagree": 0}, "mean_difference": 0.367, "mean_absolute_difference_as_percent_of_the_mean_size": 1.8, "mean_absolute_difference_in_changes_between_members_as_percent_of_their_mean_size": 11.1}, "PBEsol against r²SCAN+rVV10": {"on_each_member's_sign": {"agree": 3, "disagree": 0}, "on_each_pair's_order": {"agree": 3, "disagree": 0}, "mean_difference": 0.767, "mean_absolute_difference_as_percent_of_the_mean_size": 3.8, "mean_absolute_difference_in_changes_between_members_as_percent_of_their_mean_size": 11.1}, "LDA against r²SCAN+rVV10": {"on_each_member's_sign": {"agree": 3, "disagree": 0}, "on_each_pair's_order": {"agree": 2, "disagree": 0, "too_close_to_tell": 1}, "mean_difference": -0.367, "mean_absolute_difference_as_percent_of_the_mean_size": 1.8, "mean_absolute_difference_in_changes_between_members_as_percent_of_their_mean_size": 11.1}, "HSE06 against r²SCAN+rVV10": {"on_each_member's_sign": {"agree": 3, "disagree": 0}, "on_each_pair's_order": {"agree": 3, "disagree": 0}, "mean_difference": -0.467, "mean_absolute_difference_as_percent_of_the_mean_size": 2.3, "mean_absolute_difference_in_changes_between_members_as_percent_of_their_mean_size": 22.2}}}]}